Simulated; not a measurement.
{"formula": "Ba2ZnSn3", "space_group": "Pmm2", "property": "electric field gradients and quadrupole couplings", "method": {"name": "r²SCAN", "program": "dft", "known_error": "In our tests on 74 crystals, 83 quadrupole couplings of various elements lay typically 10% from the measured ones, and within 25% four times in five, though small ones can be far off."}, "notes": ["The gradients are for atoms at rest. Vzz is the tensor's principal value of largest size. A coupling is the size of eQVzz/h, for the isotope's tabulated quadrupole moment Q (Stone, IAEA, INDC(NDS)-0833, 2021). A site's number counts its element's sites in the structure's order.", "Spin–orbit coupling is left out, which can move the gradients at and beside Sn. In our tests it moved some heavy elements' by next to nothing, and Bi's in Bi₂Se₃ by over half."], "caution": "Some of these results are doubtful; see the notes after them.", "values": {"sites": {"Ba1": {"Vzz_1e21_V_per_m2": -1.96, "asymmetry": 0.85, "isotope": "137Ba", "quadrupole_coupling_size_MHz": 11.2, "highest_NQR_line_MHz": 6.23}, "Ba2": {"Vzz_1e21_V_per_m2": -1.46, "asymmetry": 0.86, "isotope": "137Ba", "quadrupole_coupling_size_MHz": 8.34, "highest_NQR_line_MHz": 4.66}, "Zn": {"Vzz_1e21_V_per_m2": 4.37, "asymmetry": 0.67, "Vzz_axis": "along b", "isotope": "67Zn", "quadrupole_coupling_size_MHz": 12.9, "highest_NQR_line_MHz": 3.6}, "Sn1": {"Vzz_1e21_V_per_m2": -16.8, "asymmetry": 0.85}, "Sn2": {"Vzz_1e21_V_per_m2": -18.1, "asymmetry": 0.26}, "Sn3": {"Vzz_1e21_V_per_m2": 17.0, "asymmetry": 0.3}}}, "structure": {"cell": {"a": 4.759, "b": 5.162, "c": 8.193}, "sites": [["Ba", "1a", 0, 0, 0], ["Ba", "1c", 0.5, 0, 0.4844], ["Zn", "1b", 0, 0.5, 0.6703], ["Sn", "1b", 0, 0.5, 0.3488], ["Sn", "1d", 0.5, 0.5, 0.1539], ["Sn", "1d", 0.5, 0.5, 0.8034]], "relaxed_in": "r²SCAN", "starting_structure": "a calculated one from the Alexandria database"}, "ground_state": {"method": "r²SCAN", "program": "dft", "energy_above_hull_meV_per_atom": 41, "magnetic_order": "none"}, "notes_on_the_results": {"notes": ["At Ba1, Ba2, Sn1, Sn2 and Sn3, a coarser mesh of k-points may change the gradient by up to a quarter, or by 0.04 × 10²¹ V/m² where it is small.", "Where the asymmetry is near 1, Vzz's sign and axis say little.", "The remaining notes are on the crystal's structure and ground state.", "Another structure of this formula, one from Alexandria in space group Fmmm, lies 14 meV per atom below the crystal."]}, "run_times": {"this_property": ["r²SCAN single point with electric field gradients, 2 runs (6 atoms): 14 s (972 k-points) and 18 s (1,848 k-points) on 16 vCPUs (AMD EPYC)."]}}